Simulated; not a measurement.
{"formula": "C8H24Br2N4", "space_group": "P2_1/c", "property": "orbital make-up of the electronic states", "method": {"name": "r²SCAN+rVV10, with Löwdin's projections of the states", "program": "our DFT code", "known_error": "In our tests on 61 crystals, our DFT code and VASP agreed within 0.05 eV on a centre and 1 point on a share nine times in ten, but another choice of orbitals often changes a share by 10 to 60% of itself, and typically moves a centre by 0.1 eV, or by 0.3 for an early metal's d and 0.7 for a metal's p."}, "notes": ["Our DFT code projects the states on free atoms' orbitals, made orthogonal by Löwdin's method, and our own script averages over energy, so counts and shares are approximate.", "A shell's centre is the mean energy of the middle 80% of its filled states, over all its element's atoms, and its marks are the means around their 10% and 90% points. Its count includes its share of the bonds, so a formally empty shell has one too.", "Energies are from the valence-band top, and states are counted down to −12 eV. A shell may have gaps between its marks, so its centre is a mean and needn't be a level. Weight in a distant band can pull a mark far out, and the centre too.", "The shares of the highest filled and the lowest empty state are means over any states that are degenerate with them. Those within 0.3 eV can differ, since a flatter band nearby can outweigh that state.", "These states are calculated without spin–orbit coupling, which would split Br 4p.", "The remaining notes are on the crystal's structure and ground state.", "In a crystal of molecules, the gap in r²SCAN+rVV10 was typically 35 to 45% narrower than by G₀W₀ in our tests."], "caution": "Some of these results are doubtful; see the notes after them.", "values": {"filled_shells": {"C 2p": {"electrons_per_atom": 3.0, "centre_eV": -4.96, "lower_mark_eV": -8.6, "upper_mark_eV": -2.7}, "H 1s": {"electrons_per_atom": 0.7, "centre_eV": -5.6, "lower_mark_eV": -10.2, "upper_mark_eV": -2.4}, "N 2p": {"electrons_per_atom": 3.9, "centre_eV": -5.92, "lower_mark_eV": -9.4, "upper_mark_eV": -0.5}, "Br 4p": {"electrons_per_atom": 5.7, "centre_eV": -0.59, "lower_mark_eV": -1.1, "upper_mark_eV": -0.2}}, "shares_within_0.3_eV_of_the_valence_band_top_percent": {"Br 4p": 47, "N 2p": 34, "H 1s": 9, "C 2p": 6, "the rest": 4}, "shares_within_0.3_eV_of_the_conduction_band_bottom_percent": {"H 1s": 42, "C 2p": 12, "N 2p": 2, "Br 4p": 1, "the rest": 43}, "shares_of_the_highest_filled_state_percent": {"Br 4p": 45, "N 2p": 35, "H 1s": 11, "C 2p": 7, "the rest": 3}, "shares_of_the_lowest_empty_state_percent": {"H 1s": 47, "C 2p": 9, "Br 4p": 1, "the rest": 43}}, "structure": {"cell": {"a": 5.791, "b": 12.478, "c": 9.294, "beta": 100.34}, "sites": [["C", "4e", 0.0289, 0.2157, 0.1396], ["C", "4e", 0.0796, 0.524, 0.0657], ["C", "4e", 0.096, 0.6319, 0.2838], ["C", "4e", 0.2208, 0.1695, 0.0667], ["H", "4e", 0.0998, 0.2217, 0.7177], ["H", "4e", 0.101, 0.7545, 0.4442], ["H", "4e", 0.146, 0.1177, 0.9755], ["H", "4e", 0.173, 0.0364, 0.3119], ["H", "4e", 0.1681, 0.5682, 0.3606], ["H", "4e", 0.1797, 0.0391, 0.6319], ["H", "4e", 0.2088, 0.5767, 0.0283], ["H", "4e", 0.2435, 0.6711, 0.2465], ["H", "4e", 0.2324, 0.1863, 0.4445], ["H", "4e", 0.3485, 0.1221, 0.1411], ["H", "4e", 0.4501, 0.2002, 0.5929], ["H", "4e", 0.4593, 0.2246, 0.9423], ["N", "4e", 0.0564, 0.0879, 0.3465], ["N", "4e", 0.35, 0.2425, 0.5076], ["Br", "4e", 0.367, 0.6114, 0.7012]], "relaxed_in": "r²SCAN+rVV10", "starting_structure": "a measured one from the Crystallography Open Database"}, "ground_state": {"method": "r²SCAN+rVV10", "program": "our DFT code", "energy_above_hull_meV_per_atom": 84, "magnetic_order": "none"}, "notes_on_the_results": {"notes": ["What a shell has below the lowest energy that is counted, as in the 2s bands of N, O and F, is left out, so its count can be short. That limit may run through a band here, so the marks and centres of H 1s may depend on it.", "The rest of the states lies in shells that aren't named, such as most elements' outer s, or in no orbital, as between the atoms. At the conduction-band bottom it is so large that the named shells are a poor description.", "The remaining notes are on the crystal's structure and ground state.", "Its volume ends 5% smaller than in the measured structure from which it began. The calculation leaves out thermal and zero-point expansion."]}, "run_times": {"this_property": ["Our DFT code, r²SCAN+rVV10 single point with density of states (76 atoms, 45 k-points, 300-point k-mesh for the density of states): 1.7 min on 16 vCPUs (AMD EPYC)."]}}